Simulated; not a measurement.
{"formula": "Cs2Sc2NpS6", "space_group": "C2/m", "property": "effective masses", "method": {"name": "r²SCAN+rVV10 without spin–orbit coupling or phonons, as the bare bands' conductivity masses, averaged over each edge's carriers at 300 K", "program": "The DFT code and BoltzTraP2 26.3.1"}, "notes": ["A carrier's mass is the harmonic mean over directions.", "The distance to the next band is the least at one k-point, among the states within 0.1 eV of the edge.", "The masses are averaged over magnetic domains.", "The moments are held in their order, which a real crystal may have lost at 300 K. Another order, even of nearly the same energy, can halve or double a heavy mass.", "Values are capped at 50 mₑ. A heavier mass is only rough, and the interpolation's noise can make it far too light.", "In reality an actinide's 5f bands are much changed by spin–orbit coupling and by correlation, which are left out, so the figures for any edge that is made of them are only a rough guide.", "The remaining notes are on the crystal's structure and ground state.", "A partly filled 5f shell has several states in r²SCAN, and a calculation can end in one that is up to 0.1 eV per atom above the lowest, with another gap and another ranking of the magnetic orders.", "The ground state's moments on neptunium are the spins alone, without the orbital moments that spin–orbit coupling brings. The real moments on neptunium, and their order, may be quite different, or they may vanish.", "r²SCAN puts the filled 5f levels of neptunium too high and the empty ones too low, so the real gap may be much wider than r²SCAN's.", "With spin–orbit coupling a gap in r²SCAN+rVV10 is usually too narrow, so it needn't be nearer the real one than the gap without.", "r²SCAN+rVV10 can choose the wrong magnetic order, or give one to a crystal that really has none."], "caution": "Some of these results are doubtful; see the notes after them.", "structure": {"cell": {"a": 6.658, "b": 11.584, "c": 8.44, "beta": 105.23}, "sites": [["Cs", "4g", 0, 0.1664, 0], ["Sc", "4h", 0, 0.3334, 0.5], ["Np", "2c", 0, 0, 0.5], ["S", "4i", 0.2855, 0, 0.3254], ["S", "8j", 0.2288, 0.1711, 0.6737]], "relaxed_in": "r²SCAN+rVV10", "starting_structure": "a calculated one from the Alexandria database"}, "values": {"electron_mass_mₑ": 4.6, "electron_masses_by_direction_mₑ": {"along a": 2.6, "along b": 3.8, "normal to the ab plane": "over 50"}, "electron_density_of_states_mass_mₑ": 5.3, "effective_density_of_conduction_states_at_300_K_per_cm3": 3e+20, "distance_to_the_next_conduction_band_of_its_spin_eV": 0.01, "hole_mass_mₑ": 7.4, "hole_masses_by_direction_mₑ": {"along b": 3.7, "along a": 7.7, "normal to the ab plane": "over 50"}, "hole_density_of_states_mass_mₑ": 7.5, "effective_density_of_valence_states_at_300_K_per_cm3": 5.2e+20, "distance_to_the_next_valence_band_of_its_spin_eV": 0.02}, "ground_state": {"method": "r²SCAN+rVV10", "program": "dft", "energy_above_hull_meV_per_atom": 0, "magnetic_order": "antiferromagnetic", "kind_of_order_is_decided_in_this_method": false}, "notes_on_the_results": {"notes": ["Electrons: 2.61 mₑ along a, 3.76 along b and 110 normal to the ab plane, with a harmonic mean of 4.55. Their density-of-states mass, with all bands and valleys, is 5.25 mₑ. At the edge's own wavevector, the next band of its spin lies 0.10 eV higher. Among the states within 0.1 eV of the edge, that vertical distance falls to about 0.01 eV.", "Holes: 3.68 mₑ along b, 7.74 along a and over 460 normal to the ab plane, with a harmonic mean of 7.44. Their density-of-states mass, with all bands and valleys, is 7.51 mₑ. At the edge's own wavevector, the next band of its spin lies 0.11 eV lower. Among the states within 0.1 eV of the edge, that vertical distance falls to about 0.02 eV.", "The gap of these bands, 1.44 eV, is well under HSE06's, 2.92, so their edges may be other states than the real ones, or have other shapes.", "The magnetic cell is twice as large as the crystal's primitive cell. That folds the bands, so the next band can be the same one, brought from another wavevector.", "The remaining notes are on the crystal's structure and ground state.", "The magnetic order is undecided, since the orders that were compared may have ended in different structures or states."], "on_the_method": {"known_error": "We have no test on magnets or on bands as narrow as its electrons' and holes', whose masses depend strongly on the functional, and whose real carriers often hop as small polarons."}}, "run_times": {"this_property": ["r²SCAN+rVV10 single point with band energies, 4 runs (22 atoms, 72 k-points, spin-polarised): from 4.3 min (bands at 50 k-points) to 12 min (bands at 320 k-points) on 16 vCPUs, summing to 32 min.", "BoltzTraP2, band interpolation and Boltzmann transport (22 atoms, 14 bands, 307 irreducible k-points): 3 s on 4 vCPUs (AMD EPYC).", "Together these used 8.6 vCPU-hours."]}}